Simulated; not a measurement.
{"formula": "CoIr3", "space_group": "R-3m", "property": "relaxed structure and formation energy", "method": {"name": "r²SCAN", "program": "dft", "known_error": "On magnetic metals in our tests, it missed measured formation enthalpies by 0.08 eV per atom and volumes by 2% on average. Its competing phases and elements may have used any of our builds. Put on one zero, their energies agreed within 0.13 meV per atom in nine of ten, but about one magnetic run in fifty ended in another state."}, "notes": ["A learned potential took the relaxation's first steps, and DFT finished it. No distortion of lower symmetry was looked for, except any that an order of spins or orbitals brings, so the crystal may be unstable against one.", "The values with spin–orbit coupling rest on a further run, with no atom moved and the spins started along c. All the others leave it out.", "The hull is built from a list of measured and predicted phases of these elements, in the same method. Most of those were relaxed by a learned potential and then loosely by DFT, which in a few left the potential's cell as it was.", "In our tests the cohesive energies of 22 transition metals missed by 0.4 eV per atom on average, and a compound carries its elements' errors in proportion.", "The states at the Fermi level are averaged over about 0.1 eV.", "A label such as Ir1 counts that element's sites, in the structure's order.", "The formation energy is relative to ferromagnetic fcc Co (lower in r²SCAN than its usual form) and fcc Ir.", "r²SCAN puts the magnetic metals Cr, Fe and Co too low in energy beside many of their compounds, so one that has been made can seem unstable, most of all where that element is among its competing phases. In our tests, the formation energies of CoSb, Co₂P, Zr₂Co, HfCo₂, FeGe, FeSi and Cr₃Si lay about 0.1 to 0.2 eV per atom above measured ones, but those of Pt's alloys with Cr or Fe (CrPt₃, FePt, FePt₃ and Fe₃Pt) lay about as far below.", "r²SCAN can give a metal moments that are too large, or that the real one lacks, and can choose the wrong order."], "caution": "Some of these results are doubtful; see the notes after them.", "structure": {"cell": {"a": 2.689, "c": 25.881}, "sites": [["Co", "3a", 0, 0, 0], ["Ir", "3b", 0, 0, 0.5], ["Ir", "6c", 0, 0, 0.2534]], "relaxed_in": "r²SCAN", "before_relaxation": {"source": "a calculated one from the Alexandria database", "space_group": "R-3m", "cell": {"a": 2.721, "c": 25.847}, "sites": [["Co", "3a", 0, 0, 0], ["Ir", "3b", 0, 0, 0.5], ["Ir", "6c", 0, 0, 0.2534]]}}, "values": {"formation_energy_eV_per_atom": 0.031, "energy_above_hull_meV_per_atom": 31, "cohesive_energy_eV_per_atom": 6.49, "band_gap_eV": 0.0, "states_at_fermi_level_per_eV_per_atom": 0.91, "unenhanced_sommerfeld_coefficient_mJ_per_K2_per_mol_of_atoms": 2.13, "density_g_per_cm3": 19.54, "volume_Å3_per_atom": 13.5, "magnetic_order": "ferromagnetic", "kind_of_order_is_decided_in_this_method": false, "net_moment_μB_per_formula_unit": 1.97, "formation_energy_with_spin_orbit_eV_per_atom": 0.025, "band_gap_with_spin_orbit_eV": 0.0, "states_at_fermi_level_with_spin_orbit_per_eV_per_atom": 0.94, "dimensions_of_bonding": 3, "is_polar": false, "nearest_neighbours_Å": {"Co–Ir": 2.59, "Ir–Ir": 2.69}, "neighbours": {"Co": "6 Ir at 2.59 Å and 6 Co at 2.69 Å [cuboctahedron]", "Ir1": "12 Ir (6 at 2.69 and 6 at 2.73 Å) [cuboctahedron]", "Ir2": "3 Co at 2.59 Å and 9 Ir (6 at 2.69 and 3 at 2.73 Å) [cuboctahedron]"}, "lowest_mixture_of_other_formulas": [{"formula": "Ir", "share_of_atoms": 0.75}, {"formula": "Co", "share_of_atoms": 0.25}], "energy_above_that_mixture_meV_per_atom": 31}, "notes_on_the_results": {"notes": ["Another structure of this formula, one built by analogy with a form of NiIr₃, in space group I4/mmm, lies 29 meV per atom below the crystal. That structure has a formation energy of 0.003 eV per atom and 13.6 Å³ per atom, and is listed with 4 atoms in its primitive cell. On its own mesh of k-points, that structure's gap is zero in r²SCAN.", "The magnetic order is undecided, since the lowest states are too close to rank with confidence."]}, "run_times": {"relaxation_and_ground_state": ["The learned potential PET-OMat, first guess at the structure, which DFT may not use (4 atoms): 9 s on 4 vCPUs (Intel Xeon).", "r²SCAN single point, 8 runs: from 6 s (4 atoms, 675 k-points, light settings) to 17 s (4 atoms, 1,600 k-points, spin-polarised, light settings) on 4 vCPUs (Intel Xeon), summing to 91 s.", "r²SCAN single point, 8 runs (spin-polarised): from 16 s (8 atoms, 392 k-points, light settings) to 51 s (16 atoms, 480 k-points) on 16 vCPUs (Intel Xeon), summing to 4.7 min.", "r²SCAN relaxation (4 atoms, 784 k-points, spin-polarised, 5 steps): 30 s on 4 vCPUs (Intel Xeon).", "r²SCAN relaxation, 7 runs (spin-polarised): from 27 s (4 atoms, 4,563 k-points, 5 steps) to 2.0 min (16 atoms, 480 k-points, 3 steps) on 16 vCPUs (Intel Xeon), summing to 6.2 min.", "r²SCAN single point with band energies (4 atoms, 5,400 k-points, bands at 438 k-points, spin-polarised): 41 s on 16 vCPUs (Intel Xeon).", "r²SCAN single point with density of states (4 atoms, 2,646 k-points, spin-polarised): 21 s on 16 vCPUs (Intel Xeon).", "r²SCAN+SOC single point with density of states (4 atoms, 2,646 k-points): 21 s on 16 vCPUs (AMD EPYC).", "Together these used 3.4 vCPU-hours."]}}